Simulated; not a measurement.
{"formula": "MgCd2Te3", "space_group": "Cc", "property": "point defect", "of": {"defect": "F on Te's site", "site": ["Te", "4a", 0.3784, 0.4189, 0.1291]}, "method": {"name": "r²SCAN+rVV10 supercell at one k-point, searched from several starting structures in PBEsol, corrected for its size, and set against HSE06's band edges", "program": "VASP 6.6.1, with our DFT code for the band edges and the permittivity, and pydefect 0.10.1 for the correction", "known_error": "Twenty donors' levels were 0.15 eV from measured ones on average, but the seven deeper than 0.1 eV were 0.4 off and the worst 1.4; formation energies were 0.5 eV off for Schottky and Frenkel pairs, nearly all in halides, and a like calculation of neutral oxygen vacancies was 0.8 eV off."}, "notes": ["Charges from +1 to −1 were calculated, in a supercell of 48 atoms whose images lie 12.1 Å apart. There, at one mean-value k-point, away from Γ, VASP relaxed 13 defect structures with PBEsol, and then, with r²SCAN+rVV10, the best at each charge that the defect held. A relaxation stops, often at its first step in the second functional, once it is predicted to gain under 4 meV more in the first or 8 meV in the second, and that gain is counted. One that runs out of steps may have up to 50 meV left. The size correction (after Kumagai and Oba) uses a static permittivity of 9.1 to 9.2 by axis. Of three sites it is on the one that is lowest at a charge of +1, by 0.77 and 0.81 eV in PBEsol. Its other charges were started only there, and on another site its levels may differ.", "F₂ is taken as no richer than at 1000 K and 1 bar, and all else is at 0 K.", "Only the nearest neighbours are listed, so longer bonds may be left out.", "The remaining notes are on the crystal's structure and ground state.", "The gap in r²SCAN+rVV10 is typically 20 to 30% too narrow, by our tests.", "With spin–orbit coupling a gap in r²SCAN+rVV10 is usually too narrow, so it needn't be nearer the real one than the gap without."], "structure": {"cell": {"a": 7.946, "b": 13.766, "c": 7.953, "beta": 109.47}, "sites": [["Mg", "4a", 0, 0.0829, 0], ["Cd", "4a", 0.0007, 0.2493, 0.5018], ["Cd", "4a", 0.0013, 0.4166, 0.0012], ["Te", "4a", 0.3715, 0.0836, 0.1244], ["Te", "4a", 0.3776, 0.2522, 0.6251], ["Te", "4a", 0.3784, 0.4189, 0.1291]], "relaxed_in": "r²SCAN+rVV10", "starting_structure": "a calculated one from the Alexandria database"}, "values": {"host_band_gap_eV": 2.15, "stable_charges": [1, -1], "transition_levels": [{"charges": "+1/-1", "above_valence_band_eV": 1.39, "below_conduction_band_eV": 0.76}], "formation_energy_with_fermi_level_at_valence_band_top_eV": {"+1": 0.57, "0": 2.42, "-1": 3.35}, "formation_energy_with_fermi_level_in_mid_gap_eV": 1.64, "growth_for_these_energies": {"favours_the_defect": "most", "chemical_potentials_from_elements_at_0_K_eV": {"F": -5.3, "Te": -1.03}, "in_equilibrium_with": ["elemental Cd", "solid CdTe from the Materials Project", "solid MgTe from the Materials Project", "solid MgF₂ from the Materials Project"]}, "capture_of_a_carrier": {"charge_before": 0, "captures": "electron", "zero_phonon_line_eV": 1.22, "relaxation_energy_eV": 1.44, "mean_phonon_energy_meV": 8, "huang_rhys_factor": 170.6, "classical_barrier_to_nonradiative_capture_eV": 0.01, "emission_peak_if_radiative_eV": null, "emission_width_at_300_K_eV": null}}, "ground_state": {"method": "r²SCAN+rVV10", "program": "our DFT code", "energy_above_hull_meV_per_atom": 2, "magnetic_order": "none"}, "notes_on_the_results": {"notes": ["Aligned by the mean electrostatic potential, HSE06's valence-band top lies 0.24 eV below r²SCAN+rVV10's, and its conduction-band bottom 0.12 eV above r²SCAN+rVV10's, whose gap is 1.78 eV with the supercell's settings. These values leave out spin–orbit coupling, which narrows the ground state's gap by 0.26 eV. Unless it is said below, a deep level stays put while those edges move, so its depth changes by that edge's shift.", "The level (+1/−1) takes more than one electron at once (negative U), and there the charge 0 lies 0.46 eV higher.", "At a charge of +1, it has 2 Mg at 1.91 Å, where Te had 2 Mg at 2.78 Å and 2 Cd at 2.83 Å (of which 2 Cd are now 4.28 to 4.36 Å away), and lies 1.1 Å off the site, and 2 Cd atoms have moved 0.7 to 0.8 Å away from the defect's site. At a charge of −1, it has 2 Mg at 1.91 Å, where Te had 2 Mg at 2.78 Å and 2 Cd at 2.83 Å (of which 2 Cd are now 3.43 to 3.45 Å away), and lies 1.4 Å off the site, and 2 Cd atoms have moved 0.9 Å towards the defect's site.", "These energies put the crystal 2 meV per atom above its competing phases of other formulas, which is within the functional's error, so it is taken as level with them, which narrows the chemical potentials' range or fixes them.", "At a charge of 0 the defect can capture an electron from the conduction-band bottom, which frees 1.22 eV. The atoms then move, by 17.3 amu^½ Å in mass-weighted distance, and give 1.44 eV to phonons, which is more than that, so it gives off no light. Of that relaxation, 0.07 eV is the correction for the cell's size, mostly for the ions' polarisation beyond it. The motion and its forces are only those within the cell. By the forces that set off that motion, the phonons' mean energy is 8 meV, and so the Huang–Rhys factor is 171. The two states' parabolas cross 0.01 eV up, which is the classical barrier to capture without light. Any error in HSE06's gap passes into these energies. This capture is at the level (0/−1), 0.93 eV above the valence-band top and 1.22 eV below the conduction-band bottom. That isn't among the levels above, since the state at a charge of 0 misses being stable by 0.46 eV where it comes nearest. In that state, with one unpaired electron and 44% of the atoms' spin on one Cd, it has 2 Mg at 1.90 Å, where Te had 2 Mg at 2.78 Å and 2 Cd at 2.83 Å (of which 2 Cd are now 3.40 to 4.13 Å away), and lies 1.2 Å off the site. Stiff modes rule the phonons' mean energy, so the Huang–Rhys factor is a lower bound. In our tests in GaN, this method's emission peaks were 0.15 to 0.9 eV too low."]}, "run_times": {"this_property": ["Our DFT code, r²SCAN single point, 2 runs (12 atoms): 16 s (3×3×3 k-mesh) and 43 s (96 k-points) on 4 vCPUs (Intel Xeon 6975P-C).", "Our DFT code, r²SCAN single point with band energies, 3 runs (12 atoms): from 18 s (3×3×3 k-mesh, bands at 5 k-points) to 40 s (3×3×3 k-mesh, bands at 80 k-points) on 4 vCPUs, summing to 88 s.", "Our DFT code, HSE06 single point (12 atoms, 3×3×3 k-mesh): 2.4 min on 16 vCPUs (AMD EPYC).", "Our DFT code, r²SCAN DFPT Γ-point phonons, permittivity and Born charges with their ground state (12 atoms, 36 k-points, 180-point k-mesh for the density and further k-points of its own for the field's response): 11 s on one H100 GPU.", "pydefect, finite-size charge corrections, 17 runs: 2 to 4 s each on 4 vCPUs (AMD EPYC), summing to 48 s.", "Its runs, timed or not, include those on the perfect crystal, and any on an element, but not those behind its hull of competing phases."]}}